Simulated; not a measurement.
{"formula": "Ta14NbSn", "space_group": "Cmmm", "property": "plasma frequency and Fermi velocity", "method": {"name": "r²SCAN", "program": "The DFT code and BoltzTraP2 26.3.1", "known_error": "In our tests on 28 metals, its plasma frequencies missed the measured ones by 13% in the median and were mostly too high, most of all in the magnets Fe and FeSn, at 1.7 and 2.6 times the measured."}, "notes": ["BoltzTraP2 interpolated the bands from 6636 irreducible k-points. The sums over the Fermi surface are at 300 K, without spin–orbit coupling. The plasma frequency is Drude's, unscreened. All electrons are taken to have one mean free path λ, which isn't calculated. Correlations that make electrons heavier are left out."], "structure": {"cell": {"a": 6.605, "b": 9.437, "c": 9.345}, "sites": [["Ta", "2a", 0, 0, 0], ["Ta", "2b", 0.5, 0, 0], ["Ta", "4e", 0.25, 0.25, 0], ["Ta", "4f", 0.25, 0.25, 0.5], ["Ta", "8n", 0, 0.2469, 0.2486], ["Ta", "8o", 0.2612, 0, 0.2451], ["Nb", "2c", 0.5, 0, 0.5], ["Sn", "2d", 0, 0, 0.5]], "relaxed_in": "r²SCAN", "starting_structure": "a calculated one from the Alexandria database"}, "values": {"plasma_frequency_eV": 4.49, "rms_fermi_velocity_1e5_m_per_s": 3.53, "resistivity_times_mean_free_path_1e-16_ohm_m2": 9.48, "lowest_plasma_frequency_eV": 3.56, "highest_plasma_frequency_eV": 5.61, "resistivity_times_mean_free_path_along_best_axis_1e-16_ohm_m2": 6.11, "resistivity_times_mean_free_path_along_worst_axis_1e-16_ohm_m2": 14.8}, "ground_state": {"method": "r²SCAN", "program": "dft", "energy_above_hull_meV_per_atom": 44, "magnetic_order": "none"}, "notes_on_the_results": {"notes": ["The plasma frequency is 5.61 eV along a, 4.04 along b and 3.56 along c, with a root mean square of 4.49. On their own k-mesh, these sums have 1.12 states per eV and atom at the Fermi level.", "The resistivity times λ is 6.11 × 10⁻¹⁶ Ω m² along a, 11.8 along b and 14.8 along c, with a harmonic mean of 9.48."]}, "run_times": {"this_property": ["r²SCAN single point with band energies, 19 runs (16 atoms, 144 k-points): from 8 s (bands at 55 k-points) to 1.7 min (bands at 948 k-points) on 16 vCPUs, summing to 13 min.", "BoltzTraP2, band interpolation and Boltzmann transport, 5 runs (16 atoms, 14 bands): from 4 s (55 irreducible k-points) to 35 s (2,316 irreducible k-points) on 4 vCPUs (Intel Xeon), summing to 57 s.", "BoltzTraP2, band interpolation and Boltzmann transport (16 atoms, 14 bands, 6,636 irreducible k-points): 2.5 min on 32 vCPUs (Intel Xeon).", "Together these used 4.9 vCPU-hours."]}}